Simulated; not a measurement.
{"formula": "Cu2NiAsS4", "space_group": "I-42m", "property": "magnetic ground state among collinear orders", "method": {"name": "r²SCAN", "program": "dft", "known_error": "On metals of V to Ni other than oxides and halides in our tests, it told rightly whether a magnet has a net moment or is an antiferromagnet in 82 of 96, made strong magnets' net moments 14% too large on average, and gave moments to 13 of 22 that have no magnetic order. Its competing phases and elements may have used any of our builds. Put on one zero, their energies agreed within 0.13 meV per atom in nine of ten, but about one magnetic run in fifty ended in another state."}, "notes": ["The moments are spins alone, and a site's is that within a sphere whose radius is about 0.4 of its atom's shortest bond.", "Plain r²SCAN's moments in the antiferromagnetic metals that we tested were about right where the measured ones are large, but 1 to 2 μB too high where those are about 2 μB or less. Plain r²SCAN also gives moments, small or large, to many metals that have no magnetic order.", "Without a U, r²SCAN can turn an insulating sulfide or selenide with moments into a metal, as r²SCAN did GaV₄S₈ in our tests, though most such metals had no gap in HSE06 either."], "caution": "Some of these results are doubtful; see the notes after them.", "values": {"magnetic_order": "antiferromagnetic", "kind_of_order_is_decided_in_this_method": true, "net_moment_μB_per_formula_unit": 0.0, "site_moments_μB": {"Ni": [0.8, -0.8]}, "list_of_orders": [{"order": "the ground state's order (spins opposed in all of the Ni–Ni pairs at 5.32 Å and half at 6.32 Å)", "energy_meV_per_magnetic_atom": -10.9}, {"order": "spins opposed in none of the Ni–Ni pairs at 5.32 Å and all at 6.32 Å", "energy_meV_per_magnetic_atom": -5.1}, {"order": "spins opposed in half of the Ni–Ni pairs at 5.32 Å and half at 6.32 Å", "energy_meV_per_magnetic_atom": -4.2}, {"order": "parallel spins", "energy_meV_per_magnetic_atom": 0}]}, "structure": {"cell": {"a": 5.324, "c": 10.141}, "sites": [["Cu", "4d", 0, 0.5, 0.25], ["Ni", "2a", 0, 0, 0], ["As", "2b", 0, 0, 0.5], ["S", "8i", 0.244, 0.244, 0.1238]], "relaxed_in": "r²SCAN", "starting_structure": "a calculated one from the Alexandria database"}, "ground_state": {"method": "r²SCAN", "program": "dft", "energy_above_hull_meV_per_atom": 98}, "notes_on_the_results": {"notes": ["By their coarse meshes of k-points, the list's energies can be several meV off.", "Spins are opposed in all of the Ni–Ni pairs at 5.32 Å and in half at 6.32 Å. The spins form alternating (110) layers, 3.8 Å apart.", "This is the lowest state found from seven collinear starts. The list's distances and energies, per Ni, are from rougher runs with fewer k-points, on the structure relaxed from parallel spins. With the full k-points, and relaxed only where that promised a gain, this state lies 11.0 meV per Ni below parallel spins. Relaxing this order promised next to no gain, so its structure is the one to which the parallel start relaxed. The list leaves out the state without moments, which lies at +136."]}}